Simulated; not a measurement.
{"series": "Dopants on 6.25% of the Zn sites of cubic ZnS (1.6×10²¹ cm⁻³)", "what_changes": "the dopant", "about": "These values are gathered from the members' own records, and the series may have further members that aren't given here. A pair of members is compared in the methods that have both. The methods disagree on it if two put it in opposite orders, each by more than any stated margin, and it's otherwise too close to tell if one is within that margin. Signs are counted likewise. A percentage is null where the mean size is within the margin. Agreement between methods doesn't show that they're right.", "quantities": [{"quantity": "free electrons for each dopant, with holes negative", "methods_and_checks": ["Plane-wave PAW calculations in VASP 6.6.1 (our patched build) of ordered supercells with the undoped lattice, on r²SCAN's structures (with rVV10 in a layered host), with no spin–orbit coupling. Our own script unfolds their bands onto the host's."], "members": [{"member": "Al", "note": "In HSE06, r²SCAN, TASK and LAK its effect on the Fermi level is uncertain.", "HSE06": 1.0, "r²SCAN": 1.0, "TASK": 1.0, "LAK": 1.0}, {"member": "Ga", "note": "In HSE06, r²SCAN, TASK and LAK it has a moment. In r²SCAN its carriers are neither clearly free nor clearly bound. In HSE06, r²SCAN, TASK and LAK a band edge isn't well defined.", "HSE06": 0.0, "TASK": 0.0, "LAK": 0.0}, {"member": "In", "note": "In HSE06, r²SCAN, TASK and LAK it has a moment. In r²SCAN its carriers are neither clearly free nor clearly bound. In HSE06, r²SCAN, TASK and LAK a band edge isn't well defined.", "HSE06": 0.0, "TASK": 0.0, "LAK": 0.0}], "agreement": {"margin": 0.15, "all methods": {"on_each_member's_sign": {"agree": 1, "disagree": 0, "too_close_to_tell": 2}, "on_each_pair's_order": {"agree": 2, "disagree": 0, "too_close_to_tell": 1}}, "TASK against HSE06": {"on_each_member's_sign": {"agree": 1, "disagree": 0, "too_close_to_tell": 2}, "on_each_pair's_order": {"agree": 2, "disagree": 0, "too_close_to_tell": 1}, "mean_difference": 0.0, "mean_absolute_difference_as_percent_of_the_mean_size": 0.0, "mean_absolute_difference_in_changes_between_members_as_percent_of_their_mean_size": 0.0}, "LAK against HSE06": {"on_each_member's_sign": {"agree": 1, "disagree": 0, "too_close_to_tell": 2}, "on_each_pair's_order": {"agree": 2, "disagree": 0, "too_close_to_tell": 1}, "mean_difference": 0.0, "mean_absolute_difference_as_percent_of_the_mean_size": 0.0, "mean_absolute_difference_in_changes_between_members_as_percent_of_their_mean_size": 0.0}}}, {"quantity": "the gap between the cell's own filled and empty bands, at the undoped lattice, in eV", "methods_and_checks": ["Plane-wave PAW calculations in VASP 6.6.1 (our patched build) of ordered supercells with the undoped lattice, on r²SCAN's structures (with rVV10 in a layered host), with no spin–orbit coupling. Our own script unfolds their bands onto the host's. It's over the k-points that were run, and counts the dopant's own bands. It's negative where they overlap, and isn't given where the carriers are clearly free or a band is partly filled."], "members": [{"member": "Al", "note": "In HSE06, r²SCAN, TASK and LAK its effect on the Fermi level is uncertain."}, {"member": "Ga", "note": "In HSE06, r²SCAN, TASK and LAK it has a moment. In r²SCAN its carriers are neither clearly free nor clearly bound. In HSE06, r²SCAN, TASK and LAK a band edge isn't well defined.", "HSE06": 0.246, "r²SCAN": -0.142, "TASK": 0.582, "LAK": 0.23}, {"member": "In", "note": "In HSE06, r²SCAN, TASK and LAK it has a moment. In r²SCAN its carriers are neither clearly free nor clearly bound. In HSE06, r²SCAN, TASK and LAK a band edge isn't well defined.", "HSE06": 0.235, "r²SCAN": -0.176, "TASK": 0.561, "LAK": 0.225}], "agreement": {"margin": 0.01, "all methods": {"on_each_member's_sign": {"agree": 0, "disagree": 2}, "on_each_pair's_order": {"agree": 0, "disagree": 0, "too_close_to_tell": 1}}, "r²SCAN against HSE06": {"on_each_member's_sign": {"agree": 0, "disagree": 2}, "on_each_pair's_order": {"agree": 1, "disagree": 0}, "mean_difference": -0.399, "mean_absolute_difference_as_percent_of_the_mean_size": 166.1, "mean_absolute_difference_in_changes_between_members_as_percent_of_their_mean_size": 209.1}, "TASK against HSE06": {"on_each_member's_sign": {"agree": 2, "disagree": 0}, "on_each_pair's_order": {"agree": 1, "disagree": 0}, "mean_difference": 0.331, "mean_absolute_difference_as_percent_of_the_mean_size": 137.6, "mean_absolute_difference_in_changes_between_members_as_percent_of_their_mean_size": 90.9}, "LAK against HSE06": {"on_each_member's_sign": {"agree": 2, "disagree": 0}, "on_each_pair's_order": {"agree": 0, "disagree": 0, "too_close_to_tell": 1}, "mean_difference": -0.013, "mean_absolute_difference_as_percent_of_the_mean_size": 5.4, "mean_absolute_difference_in_changes_between_members_as_percent_of_their_mean_size": 54.5}}}, {"quantity": "the lattice's mean linear strain over the dopants' density, in Å³", "methods_and_checks": [{"for": ["Al"], "about": "r²SCAN in VASP 6.6.1 (our patched build): the stress of an ordered supercell, relaxed at the undoped lattice, over the host's stiffness. Against measured lattices, for 17 dopants in Si, Ge, diamond, GaAs, GaSb and two oxides, the median error in the strain over the dopants' density was 0.25 Å³, or 9%, with every sign right, which passed our check. In those oxides, Nb's in SrTiO₃ was 1% too large, and Sn's in In₂O₃ 37% too small. It has no layered host. "}, {"for": ["Ga", "In"], "about": "r²SCAN in VASP 6.6.1 (our patched build): the stress of an ordered supercell, relaxed at the undoped lattice, over the host's stiffness. Against measured lattices, for 17 dopants in Si, Ge, diamond, GaAs, GaSb and two oxides, the median error in the strain over the dopants' density was 0.25 Å³, or 9%, with every sign right, which passed our check. In those oxides, Nb's in SrTiO₃ was 1% too large, and Sn's in In₂O₃ 37% too small. It has no layered host."}], "members": [{"member": "Al", "note": "In HSE06, r²SCAN, TASK and LAK its effect on the Fermi level is uncertain.", "r²SCAN": 2.16}, {"member": "Ga", "note": "In HSE06, r²SCAN, TASK and LAK it has a moment. In r²SCAN its carriers are neither clearly free nor clearly bound. In HSE06, r²SCAN, TASK and LAK a band edge isn't well defined.", "r²SCAN": 3.17}, {"member": "In", "note": "In HSE06, r²SCAN, TASK and LAK it has a moment. In r²SCAN its carriers are neither clearly free nor clearly bound. In HSE06, r²SCAN, TASK and LAK a band edge isn't well defined.", "r²SCAN": 6.11}]}]}